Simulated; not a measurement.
{"formula": "Cs6Fe2O5", "space_group": "C2/m", "property": "altermagnetism and spin splitting", "method": {"name": "r²SCAN+U+rVV10 (U = 2.5 eV on Fe)", "program": "dft", "known_error": "Its classing of a given order agreed with a second analysis for all 137 antiferromagnets in our tests, so it is as sure as the calculated order and structure."}, "notes": ["The remaining notes are on the crystal's structure and ground state.", "In our tests on oxides, the gap in r²SCAN with a U missed measured ones by 0.5 eV on average, and was about as often too wide as too narrow.", "r²SCAN+U+rVV10 can choose the wrong magnetic order, or give one to a crystal that really has none."], "caution": "The crystal's structure or ground state is in some doubt; see the notes after the results.", "structure": {"cell": {"a": 7.34, "b": 12.281, "c": 7.243, "beta": 94}, "sites": [["Cs", "4g", 0, 0.2433, 0], ["Cs", "4h", 0, 0.2133, 0.5], ["Cs", "4i", 0.3463, 0, 0.6905], ["Fe", "4i", 0.1968, 0, 0.1849], ["O", "2a", 0, 0, 0], ["O", "8j", 0.2009, 0.3695, 0.7262]], "relaxed_in": "r²SCAN+U+rVV10 (U = 2.5 eV on Fe)", "starting_structure": "a calculated one from the Materials Project"}, "values": {"is_altermagnet": false, "largest_spin_moment_within_a_sphere_μB": 3.2}, "ground_state": {"method": "r²SCAN+U+rVV10", "program": "dft", "energy_above_hull_meV_per_atom": 0, "magnetic_order": "antiferromagnetic"}, "notes_on_the_results": {"notes": ["In the calculated order, spins are opposed in all of the Fe–Fe pairs at 3.80 Å and in all at 5.35 Å. The real crystal's pattern can be another.", "It isn't an altermagnet, since a translation takes one spin's atoms to the other's, which makes the two spins' bands the same at every k-point. None of the orders that were searched is one.", "The remaining notes are on the crystal's structure and ground state.", "The lowest calculated mixture of competing phases rests on the fitted energy of Fe, with which that metal's compounds are usually off by 0.1 eV for each of its atoms, and seldom by over 0.3. Alloys and other metal-rich compounds of Fe are left out in r²SCAN+U+rVV10, and one of them might lower the mixture."]}}